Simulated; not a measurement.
{"formula": "NiVO4", "space_group": "Imma", "property": "refractive index and optical absorption", "method": {"name": "r²SCAN+U by independent particles, moved to HSE06's gap, without excitons, local fields, phonons or spin–orbit coupling", "program": "dft", "known_error": "We have no test on magnets, and in our tests on 54 other crystals with direct gaps over 1.2 eV, it missed the refractive index measured below the gap by 3% on average."}, "notes": ["The onsets share the error of HSE06's gap. In our tests on 44 magnetic insulators of 3d metals, HSE06 missed the measured gap, mostly an edge of absorption, by 0.7 eV on average, and was usually too wide.", "The remaining notes are on the crystal's structure and ground state.", "In our tests on oxides, the gap in r²SCAN with a U missed measured ones by 0.5 eV on average, and was about as often too wide as too narrow.", "r²SCAN+U can choose the wrong magnetic order, or give one to a crystal that really has none."], "caution": "Some of these results are doubtful; see the notes after them.", "values": {"refractive_index_at_long_wavelengths": 2.66, "electronic_permittivity": 7.1, "refractive_index_at_589_nm": 2.99, "refractive_index_at_589_nm_by_polarisation": {"along a": 3.25, "along b": 3.28, "along c": 2.37}, "birefringence_at_long_wavelengths": 0.657, "birefringence_at_589_nm": 0.901, "abbe_number": null, "onset_of_direct_absorption_at_1_per_μm_eV": 2.4, "onset_above_band_gap_eV": 0.43, "onset_of_direct_absorption_at_10_per_μm_eV": 2.55, "direct_absorption_at_589_nm_per_μm": 0.5, "efficiency_of_an_ideal_solar_cell_0.5_μm_thick_by_direct_absorption_percent": 14.9}, "structure": {"cell": {"a": 5.715, "b": 6.108, "c": 6.813}, "sites": [["Ni", "4c", 0.25, 0.25, 0.25], ["V", "4e", 0, 0.25, 0.7084], ["O", "8h", 0, 0.052, 0.2369], ["O", "8i", 0.2365, 0.25, 0.5621]], "relaxed_in": "r²SCAN+U (U = 2.4 eV on Ni and 1 eV on V)", "starting_structure": "a calculated one from the Alexandria database"}, "ground_state": {"method": "r²SCAN+U", "program": "dft", "energy_above_hull_meV_per_atom": 128, "magnetic_order": "antiferromagnetic"}, "notes_on_the_results": {"notes": ["Every transition is moved up by 1.37 eV, which makes the least direct gap 2.07 eV, as in HSE06. The band gap in HSE06 is 1.97 eV, and without phonons nothing is absorbed between the two.", "The transition across r²SCAN+U's least direct gap is forbidden or nearly so: its Kane energy 2|p|²/m is under 0.01 eV. The first transition at that point whose mean Kane energy is 1 eV or more lies 2.32 eV higher.", "Direct absorption that is under 1 per μm, but can still matter in a thick piece, begins at the least direct gap of 2.07 eV.", "Some polarisation reaches 1 per μm at 2.10 eV, and at 2.43 eV all of them do, a spread of 0.33 eV. By axis, it is first reached at 2.10 eV along a, 2.39 eV along b and 2.31 eV along c.", "Up to 9 eV, the mean ε₂, smoothed, has peaks of 3.9 at 2.7 eV and 9.9 at 4.5 eV.", "Light of 589 nm lies above the direct gap, so the index there is the real part of a complex one, which we haven't tested and which can change fast with the wavelength. The mean index rises by 0.7802 from 656 to 486 nm, for an Abbe number of 2.6, which doesn't count, since the crystal absorbs at or near those wavelengths.", "Sunlight (AM1.5G) offers 15.3 mA/cm² above the band gap of 1.97 eV, of which a film 500 nm thick on a mirror, with no reflection at its front, absorbs 9.8. With only the radiative loss of a perfect absorber with that gap, a film's efficiency would be 14.9%. That is as uncertain as the absorption near the edge.", "The shift exceeds the gap that it corrects, so the strength of the absorption near the edge is uncertain. Where that absorption is strong, the index is uncertain too, even at long wavelengths. In a magnet one shift for all transitions is crude, and those within an ion's own shell, which colour many such crystals, are missing.", "The order of its spins splits polarisations that the given structure makes alike, so the spread of the onsets is unsure, and the birefringence may owe something to that order."]}, "run_times": {"this_property": ["HSE06 single point (24 atoms, 36 k-points, spin-polarised): 4.7 min on 16 vCPUs (Intel Xeon).", "r²SCAN+U single point with independent-particle optics, 2 runs (24 atoms, 192 k-points, spin-polarised): 80 s (1 k-point for the optics, 70 empty bands) and 46 min (99 empty bands) on 16 vCPUs (Intel Xeon).", "Together these used 14 vCPU-hours."]}}